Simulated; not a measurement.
{"title": "GeF₄ leaving (*Ge)GeF₃, with a neighbour's F, on Ge(111), with one F on each top Ge atom (after 2 F₂)", "sort": "elimination of a saturated product", "process": "chemical etching, by neutral molecules or atoms in a vacuum, with no ions, light or solvent", "equation": "(*Ge)GeF₃ + *Ge–F → *Ge + *Ge + GeF₄(g)", "notation": "A star marks an atom that is bound to the rest of the solid, a dot a dangling bond, and (g) one molecule or atom in the gas.", "surface": "Ge(111), with one F on each top Ge atom. It was made from the H-ended face, with F in place of each H. The surface had already been through (*Ge)₃GeF + F₂(g) → (*Ge)₂GeF₂ + *GeF. Then came (*Ge)₂GeF₂ + F₂(g) → (*Ge)GeF₃ + *GeF. Each earlier step gave the lowest such product that a search found, whatever its barrier. A freer search of one of those steps ended with another bond broken, and the search for this step didn't start from that form, whatever its energy.", "series": [{"series": "A surface atom takes a neighbour's end group (the atom's end groups: F₃; the atom's bonds to the solid: 1; the earlier steps: 2 × F₂; the group that moves: F)", "what_changes": "the surface and its site", "here": "Ge(111), with one F on each top Ge atom; site 1; (*Ge)GeF₃"}, {"series": "A surface atom takes a neighbour's end group (the surface: Ge(111), with one X on each top Ge atom; the site: 1; the atom's end groups: X₃; the atom's bonds to the solid: 1; the earlier steps: 2 × X₂; the group that moves: X)", "what_changes": "the halogen X", "here": "F"}], "method": {"slab": "The slab was cut from the bulk crystal, with 3 bilayers and an H-capped back. The lowest bilayer and its H are held. For this record DFT relaxed all but the 27 held atoms of the slab's 76 (Ge₅₄H₉F₁₃), in a periodic cell of 12.00 by 12.00 Å at 120° (1.25 nm²) that is 27.5 Å high. The cell's sides and the held atoms' places were set beforehand, with our DFT code, another plane-wave PAW code.", "dft": "Plane-wave PAW DFT in VASP 6.6.1, with a cutoff of 500 eV, a 2×2 mesh of k-points shifted from Γ by 0.5 and 0.5 of a step, Gaussian smearing of 0.01 eV and a dipole correction. Each gas is one molecule in a box, at the same cutoff. The PAW datasets are VASP's F_GW_new, Ge_GW, Ge_d and H_GW, whose projectors are applied in real space on slabs. Of an element's two, the one with the d shell as valence is for its atoms in the bonds that the search named, those that leave, those bound to N, O or F before the step, and a gas's. Structures were converged on r²SCAN+rVV10's own forces, to 0.045 eV/Å unless a doubt says otherwise, by our optimiser, in which a learned potential only chooses the next point. Each energy is then a single point from a fresh start, with its total moment held at a whole number. Where a closed shell on a slab had orbitals that polarise easily, or a narrow gap, a start with opposed moments was tried too, and a triplet if that won, if the gap was narrow or, in r²SCAN+rVV10, if one atom had filled and empty levels close together. A molecule with a small gap was tried at other total moments. Other methods began from r²SCAN+rVV10's moments, and on a slab kept an open shell's total. The lowest state is given, and that search can miss a lower one. The values in HSE06-D3(BJ), rev-vdW-DF2 and RPBE are such single points on r²SCAN+rVV10's structures, and not those methods' own minima or saddles. RPBE has no dispersion term, so can put a state that dispersion binds, as it does a large adsorbed molecule, far too high. Short launches in RPBE start each run, seed its spins, and print the charges of r²SCAN+rVV10's orbitals, which they then hold still. Their energies and forces, of which VASP can warn, aren't used. HSE06's exact exchange is on VASP's coarser grid (PRECFOCK = Fast), which by an estimate puts about 1% of such cases off by 0.02 to 0.05 eV, or over 10% of a small value.", "search": "Paths were searched with the potential PET-MAD (PET-MAD-S 1.6, learned from r²SCAN without spin), with D3(BJ) added. From 5 choices of reacting atoms it relaxed 112 poses with the bonds half made, tried to climb from 16 of them to saddles, and drove the bonds from 10 other starts, and found 23 paths, repeats included. 6 of the lowest paths were then tried in DFT. The record gives the lowest, preferring those without side reactions. Each saddle has a negative curvature in DFT, and was followed down on both sides. A lower path, or another reaction altogether, may exist. Beside those counts, a second search from 35 new starts, with another learned potential, offered DFT two further paths. The lowest product was also sought by a second search, from new starts.", "zero_point_terms": "They are harmonic, from the vibrations of 13 atoms at and around the reacting bonds, with all the others held. DFT's are from central differences of 0.03 Å, which soften the turning of an X–H, so that a free H₂'s or HF's reads up to about 200i cm⁻¹. "}, "known_errors": ["Against seven measured activation energies of eliminations from silanes, halodisilanes and germanes in the gas, r²SCAN+rVV10 with zero-point terms was off by 0.18 eV on average (8%), and missed our mark on the changes between like reactions (0.28 eV off, or about 100% of their mean size). On those molecules ωB97M-V (7%) and CCSD(T) (5%) met our marks. Taking SiF₂, SiCl₂, GeCl₂ or GeBr₂ out of a whole dimer on a perfect (100) terrace needed about twice the energy that their measured desorption temperatures imply (2.1 eV or 93% more, for an assumed prefactor of 10¹⁴ per second), which missed our mark, so a real face probably loses them by another route. These checks, and any counts of repeated searches, are from calculations in our DFT code, another code. The quickest 26 of 28 steps that were searched afresh in both codes had the same sort of outcome, though in one a search found only a part of the path. Their r²SCAN+rVV10 barriers and other energies differed by a mean 0.018 eV (under 2%), and by at most 0.05 eV but for two reaction energies (0.13 and 0.28 eV), whose searches probably found different products. The other 2 weren't compared.", "In a random 44 steps with a whole barrier, a harder search from another seed moved that by a mean 0.04 eV (3%), and lowered no highest saddle by over 0.05 eV, but in two it found only a barrier 0.3 or 0.5 eV (5 or 48%) higher. Of eight with a partial or stray path, it lowered one by 1.05 eV (75% of those barriers' mean). Of 11 with no barrier, it gave a saddle in one. ", "Energies are electronic ones, extrapolated to no smearing, with no zero-point, thermal or entropy terms and no spin–orbit coupling. They hold for this slab and coverage, and the slab's size wasn't varied for this case.", "A surface that earlier steps prepared may not be in its lowest form. ", "The earlier steps leave the group in a pit, where its neighbours' new atoms can press on it, and its leaving relieves that strain. "], "doubts": ["In the surface before the step F76 lies 2.4 Å under Ge46, where it may not get directly from the gas.", "Some of these results are doubtful; see the notes after them."], "reacting_bonds": {"mechanism_searched": "The reacting Ge atom takes F from a nearby atom, and leaves. The two atoms that lose a bond are free to join.", "site_and_mechanism": "from a nearby atom", "bonds_to_form": ["Ge46–F76"], "bonds_to_break": ["Ge40–F76", "Ge46–Ge37"], "pairs_that_the_search_drew_together": ["Ge40–Ge37"]}, "outcome": "One saddle was found on the path.", "values": [{"quantity": "barrier, for a later part of the step", "definition": "The energy of the saddle less that of the surface before the step.", "eV": {"r²SCAN+rVV10": 0.91, "HSE06-D3(BJ)": 0.91, "rev-vdW-DF2": 0.8, "RPBE": 0.63}, "agreement": "The slab's 3 methods with dispersion span 0.11 eV, or 12% of r²SCAN+rVV10's value.", "zero_point_term_to_add_eV": {"r²SCAN+rVV10": -0.01}}, {"quantity": "reverse barrier, for a part of the step", "definition": "The energy of the saddle less that of the path's end.", "eV": {"r²SCAN+rVV10": 0.51, "HSE06-D3(BJ)": 0.69, "rev-vdW-DF2": 0.76, "RPBE": 1.27}, "agreement": "The slab's 3 methods with dispersion span 0.25 eV, or 49% of r²SCAN+rVV10's value.", "zero_point_term_to_add_eV": {"r²SCAN+rVV10": 0.01}}, {"quantity": "reaction energy", "definition": "The energy of the products apart less that of the surface before the step. It's negative where the step releases energy. The surface after is the lowest of 2 relaxed forms.", "eV": {"r²SCAN+rVV10": 0.87, "HSE06-D3(BJ)": 0.6, "rev-vdW-DF2": 0.37, "RPBE": -0.93}, "agreement": "The slab's 3 methods with dispersion agree on the sign, and span 0.50 eV, or 57% of r²SCAN+rVV10's value. RPBE, without dispersion, has the opposite sign to r²SCAN+rVV10.", "zero_point_term_to_add_eV": {"r²SCAN+rVV10": -0.04}}, {"quantity": "reaction energy before anything leaves", "definition": "The energy of the path's end less that of the surface before the step.", "eV": {"r²SCAN+rVV10": 0.4, "HSE06-D3(BJ)": 0.22, "rev-vdW-DF2": 0.05, "RPBE": -0.65}, "agreement": "The slab's 3 methods with dispersion agree on the sign, and span 0.35 eV, or 88% of r²SCAN+rVV10's value. RPBE, without dispersion, has the opposite sign to r²SCAN+rVV10.", "zero_point_term_to_add_eV": {"r²SCAN+rVV10": -0.02}}, {"quantity": "desorption energy of what leaves", "definition": "The energy of the products apart less that of the path's end. It includes the surface's relaxation afterwards, and no barrier to it was searched for.", "eV": {"r²SCAN+rVV10": 0.47, "HSE06-D3(BJ)": 0.38, "rev-vdW-DF2": 0.32, "RPBE": -0.29}, "agreement": "The slab's 3 methods with dispersion agree on the sign, and span 0.15 eV, or 32% of r²SCAN+rVV10's value. RPBE, without dispersion, has the opposite sign to r²SCAN+rVV10.", "zero_point_term_to_add_eV": {"r²SCAN+rVV10": -0.02}}], "notes": ["A separate search over sites and conformers found no product of this equation alone that lies more than 0.05 eV below this path's."], "states": {"about": "All of these are r²SCAN+rVV10's, unless a key names another method. An atom's number is its place in the cell, and a bonded neighbour is any atom within about 1.3 times the sum of the covalent radii, which at a saddle can be a mere contact. Energies count from the surface before the step, with any arriving gas far away. An imaginary wavenumber is from DFT's curvature along a direction that the optimiser's model gave, so its size is roughly a lower limit. A slab's gap and edges are those of the whole thin slab at its k-points, surface states and underside included, so they aren't the material's own. Those points omit Γ, so they can overstate even the slab's gap, and serve only to compare states. Where a molecule has no bound empty level, its LUMO is a state of its box. The dipole is the whole cell's, and is positive where its positive end is on top. Bader's charges are left out where their basins were doubtful, and on a slab with covalent bonds between like atoms, where their signs can mislead. Hirshfeld's are on another scale, and are usually several times smaller. ", "in_order": [{"state": "the surface before the step", "is": "a minimum", "energy_eV": 0.0, "lengths_Å": {"Ge46–F76": 2.89, "Ge40–F76": 1.83, "Ge46–Ge37": 2.46, "Ge40–Ge37": 4.23}, "bonded_neighbours_Å": {"Ge37": "Ge47 2.42, Ge52 2.43, Ge46 2.46, Ge28 2.53", "Ge40": "F76 1.83, Ge50 2.42, Ge49 2.44, Ge31 2.44", "Ge46": "F64 1.71, F73 1.74, F75 1.75, Ge37 2.46", "F76": "Ge40 1.83"}, "hirshfeld_charges_e": {"Ge37": 0.04, "Ge40": 0.18, "Ge46": 0.52, "F76": -0.2}, "gap_eV": {"r²SCAN+rVV10": 1.49, "HSE06-D3(BJ)": 1.85}, "band_edges_from_the_vacuum_eV": {"r²SCAN+rVV10": {"highest_filled": -7.66, "lowest_empty": -6.17}, "HSE06-D3(BJ)": {"highest_filled": -7.97, "lowest_empty": -6.12}}, "dipole_e_Å": -2.04}, {"state": "the path's start", "is": "a minimum", "energy_eV": 0.02, "lengths_Å": {"Ge46–F76": 2.19, "Ge40–F76": 1.84, "Ge46–Ge37": 2.45, "Ge40–Ge37": 4.29}}, {"state": "the saddle", "is": "a saddle", "energy_eV": 0.91, "lengths_Å": {"Ge46–F76": 1.78, "Ge40–F76": 2.27, "Ge46–Ge37": 3.17, "Ge40–Ge37": 3.93}, "angles_deg": {"Ge40–F76–Ge46": 136, "Ge37–Ge46–F76": 72}, "bonded_neighbours_Å": {"Ge37": "Ge47 2.43, Ge52 2.44, Ge28 2.46", "Ge40": "F76 2.27, Ge50 2.42, Ge49 2.42, Ge31 2.46", "Ge46": "F64 1.69, F73 1.70, F75 1.73, F76 1.78, F74 2.23", "F76": "Ge46 1.78, Ge40 2.27"}, "hirshfeld_charges_e": {"Ge37": -0.05, "Ge40": 0.15, "Ge46": 0.68, "F76": -0.15}, "gap_eV": {"r²SCAN+rVV10": 0.95, "HSE06-D3(BJ)": 1.3}, "dipole_e_Å": -1.95}, {"state": "the path's end", "is": "a minimum", "energy_eV": 0.4, "lengths_Å": {"Ge46–F76": 1.71, "Ge40–F76": 3.09, "Ge46–Ge37": 4.21, "Ge40–Ge37": 3.08}, "bonded_neighbours_Å": {"Ge37": "Ge47 2.43, Ge28 2.47, Ge52 2.56", "Ge40": "Ge50 2.44, Ge31 2.46, Ge49 2.55", "Ge46": "F73 1.69, F64 1.69, F75 1.69, F76 1.71", "F76": "Ge46 1.71"}, "hirshfeld_charges_e": {"Ge37": 0.04, "Ge40": 0.06, "Ge46": 0.77, "F76": -0.18}, "gap_eV": {"r²SCAN+rVV10": 0.48, "HSE06-D3(BJ)": 0.74}, "dipole_e_Å": -1.71}, {"state": "the surface after the step", "is": "a minimum", "lengths_Å": {"Ge40–Ge37": 3.01}, "bonded_neighbours_Å": {"Ge37": "Ge47 2.44, Ge28 2.47, Ge52 2.56, Ge40 3.01", "Ge40": "Ge50 2.44, Ge31 2.46, Ge49 2.56, Ge37 3.01"}, "hirshfeld_charges_e": {"Ge37": 0.06, "Ge40": 0.06}, "gap_eV": {"r²SCAN+rVV10": 0.47, "HSE06-D3(BJ)": 0.73}, "band_edges_from_the_vacuum_eV": {"r²SCAN+rVV10": {"highest_filled": -7.36, "lowest_empty": -6.89}, "HSE06-D3(BJ)": {"highest_filled": -7.63, "lowest_empty": -6.9}}, "dipole_e_Å": -1.85}, {"state": "the leaving gas", "is": "a molecule of GeF₄", "lengths_Å": {"Ge46–F76": 1.69}, "bonded_neighbours_Å": {"Ge46": "F64 1.69, F76 1.69, F73 1.69, F75 1.69", "F76": "Ge46 1.69"}, "hirshfeld_charges_e": {"Ge46": 0.79, "F76": -0.2}, "homo_lumo_gap_eV": {"r²SCAN+rVV10": 8.15, "HSE06-D3(BJ)": 9.75}}]}, "structures": {"about": "Positions in Å of the reacting groups and the atoms that hold them, with the vacuum along +z. The minima and saddles are r²SCAN+rVV10's. The slab is periodic in its plane, so two bonded atoms may be printed a cell apart.", "the path's start": "Ge28 2.05 8.03 11.73; Ge31 5.96 8.08 11.66; Ge37 1.90 8.12 14.23; Ge40 6.18 8.42 14.10; Ge46 3.17 7.07 16.04; Ge47 2.04 10.46 14.85; Ge49 7.95 6.98 14.89; Ge50 6.21 10.75 14.79; Ge52 -0.20 7.09 14.84; F64 4.54 5.98 16.16; F73 3.23 8.00 17.47; F74 4.38 6.37 13.66; F75 1.99 5.79 16.43; F76 4.70 8.38 15.20", "the saddle": "Ge28 1.99 8.09 11.71; Ge31 5.95 8.08 11.62; Ge37 2.31 7.89 14.15; Ge40 6.23 8.27 14.06; Ge46 3.92 6.89 16.69; Ge47 2.06 10.22 14.77; Ge49 8.04 6.88 14.86; Ge50 6.08 10.57 14.80; Ge52 0.12 7.03 14.78; F64 5.15 6.00 17.43; F73 3.13 7.93 17.77; F74 4.65 6.01 14.77; F75 2.66 5.75 16.37; F76 4.87 8.16 15.88", "the path's end": "Ge28 2.04 8.10 11.65; Ge31 5.96 8.11 11.64; Ge37 2.49 8.03 14.07; Ge40 5.57 8.08 14.06; Ge46 3.99 6.72 17.78; Ge47 2.10 10.33 14.77; Ge49 7.74 6.98 14.81; Ge50 5.92 10.39 14.79; Ge52 0.28 6.99 14.81; F64 5.37 5.77 17.54; F73 3.87 7.20 19.39; F74 4.12 5.87 14.98; F75 2.59 5.88 17.32; F76 4.12 8.11 16.79"}, "notes_on_the_results": {"doubts": ["By the path's start F64, F73, F75 and F76 have already moved by over 1 Å, with Ge46–F76 formed. No saddle was located for that, and one may lie higher."]}, "run_times": ["r²SCAN+rVV10 relaxation in VASP, with the learned potential PET-MAD choosing the steps, 2 runs (72 atoms): 1,250 to 1,256 s each on 16 vCPUs (AMD EPYC).", "r²SCAN+rVV10 single point in VASP, after a rough start in RPBE, 18 runs (71 to 76 atoms): 390 to 3,398 s each on 32 vCPUs (AMD EPYC, Intel Xeon).", "search for the lowest product with the learned potential PET-MAD and D3(BJ), 4 runs (74 to 76 atoms): 126 to 335 s each on 16 vCPUs (AMD EPYC).", "r²SCAN+rVV10 relaxation in VASP, with the learned potential PET-MAD choosing the steps, 15 runs (71 to 76 atoms): 515 to 4,582 s each on 32 vCPUs (AMD EPYC, Intel Xeon).", "r²SCAN+rVV10 relaxation of a molecule in VASP, with the learned potential PET-MAD choosing the steps, 3 runs (2 to 5 atoms): 99 to 142 s each on 8 vCPUs (AMD EPYC, Intel Xeon).", "r²SCAN+rVV10 single point of a molecule in VASP, after a rough start in RPBE, 3 runs (2 to 5 atoms): 93 to 138 s each on 8 vCPUs (AMD EPYC, Intel Xeon).", "relaxations with the learned potential PET-MAD and D3(BJ) (76 atoms): 156 s on 8 vCPUs (AMD EPYC).", "search for the step's paths with the learned potential PET-MAD and D3(BJ) (76 atoms): 1,772 s on 16 vCPUs (AMD EPYC).", "starts for a second search with the learned potential PET-MAD and D3(BJ) (76 atoms): 223 s on 8 vCPUs (AMD EPYC).", "searches for saddles and their ends with a learned potential, and not DFT (76 atoms): 120 s on one shared H100.", "single points on a second search's paths with the learned potential PET-MAD and D3(BJ) (76 atoms): 55 s on 4 vCPUs (AMD EPYC).", "r²SCAN+rVV10 search for saddles and their ends in VASP, with the learned potential PET-MAD choosing the steps (76 atoms): 65,803 s on 32 vCPUs (AMD EPYC).", "first guesses at the step's saddles with the learned potential PET-MAD and D3(BJ) (76 atoms): 234 s on 16 vCPUs (AMD EPYC).", "relaxations with a learned potential, and not DFT (71 atoms): 5 s on one shared H100.", "checks of the proposed structures with the learned potential PET-MAD and D3(BJ) (76 atoms): 32 s on 8 vCPUs (Intel Xeon).", "rev-vdW-DF2 single point of a molecule in VASP, after a rough start in RPBE (5 atoms): 37 s on 8 vCPUs (Intel Xeon).", "RPBE single point of a molecule in VASP, after a rough start in RPBE (5 atoms): 24 s on 8 vCPUs (Intel Xeon).", "HSE06-D3(BJ) single point of a molecule in VASP, after a rough start in RPBE (5 atoms): 34 s on 8 vCPUs (Intel Xeon).", "rev-vdW-DF2 single point in VASP, after a rough start in RPBE, 4 runs (71 to 76 atoms): 371 to 1,765 s each on 16 vCPUs (AMD EPYC).", "RPBE single point in VASP, after a rough start in RPBE, 4 runs (71 to 76 atoms): 368 to 1,322 s each on 16 vCPUs (AMD EPYC).", "HSE06-D3(BJ) single point in VASP, after a rough start in RPBE, 4 runs (71 to 76 atoms): 4,264 to 20,526 s each on 32 vCPUs (AMD EPYC, Intel Xeon).", "r²SCAN+rVV10 force constants by finite differences in VASP, 4 runs (71 to 76 atoms): 5,624 to 13,634 s each on 32 vCPUs (AMD EPYC, Intel Xeon).", "r²SCAN+rVV10 force constants by finite differences in VASP (5 atoms): 847 s on 8 vCPUs (Intel Xeon)."]}